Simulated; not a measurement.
{"formula": "Rb2PdSb2", "space_group": "Cmcm", "property": "effective masses", "method": {"name": "r²SCAN+rVV10 without spin–orbit coupling or phonons, as the bare bands' conductivity masses, averaged over each edge's carriers at 300 K", "program": "The DFT code and BoltzTraP2 26.3.1", "known_error": "In our tests against HSE06 with spin–orbit coupling, r²SCAN's mean masses were 8% off for the electrons of 12 semiconductors and 13% off for the holes of nine, which were mostly too light."}, "notes": ["A carrier's mass is the harmonic mean over directions.", "The distance to the next band is the least at one k-point, among the states within 0.1 eV of the edge.", "Coordinates of k are in the reciprocal axes of the conventional cell.", "The remaining notes are on the crystal's structure and ground state.", "Without spin–orbit coupling, a narrow gap in r²SCAN+rVV10 of a compound of Sb, Te, Hg or Tl can be too wide as well as too narrow."], "values": {"electron_mass_mₑ": 0.67, "electron_masses_by_direction_mₑ": {"along a": 0.29, "along c": 1.4, "along b": 3.3}, "electron_density_of_states_mass_mₑ": 2.2, "effective_density_of_conduction_states_at_300_K_per_cm3": 8.4e+19, "conduction_bottom_at": "near k = (0.52, 0, 0.33)", "distance_to_the_next_conduction_band_eV": 0.0, "hole_mass_mₑ": 1.5, "hole_masses_by_direction_mₑ": {"along c": 0.84, "along a": 1.5, "along b": 4.7}, "hole_density_of_states_mass_mₑ": 3.3, "effective_density_of_valence_states_at_300_K_per_cm3": 1.5e+20, "valence_top_at": "near k = (0, 0.89, 0.48)", "distance_to_the_next_valence_band_eV": 0.0}, "structure": {"cell": {"a": 7.161, "b": 14.882, "c": 6.51}, "sites": [["Rb", "4c", 0, 0.1972, 0.25], ["Rb", "4c", 0, 0.599, 0.25], ["Pd", "4a", 0, 0, 0], ["Sb", "8g", 0.1959, 0.8939, 0.25]], "relaxed_in": "r²SCAN+rVV10", "starting_structure": "a calculated one, made by putting other elements into a structure from the Materials Project or the Crystallography Open Database and relaxing it with the learned potential PET-OMat"}, "ground_state": {"method": "r²SCAN+rVV10", "program": "dft", "energy_above_hull_meV_per_atom": 0, "magnetic_order": "none"}, "run_times": {"this_property": ["r²SCAN+rVV10 single point with band energies, 2 runs (10 atoms, 36 k-points): 16 s (bands at 2 k-points) and 29 s (bands at 36 k-points) on 4 vCPUs (Intel Xeon).", "r²SCAN+rVV10 single point with band energies, 5 runs (10 atoms, 36 k-points): from 9 s (bands at 222 k-points) to 30 s (bands at 246 k-points) on 16 vCPUs, summing to 98 s.", "BoltzTraP2, band interpolation and Boltzmann transport (10 atoms, 7 bands, 723 irreducible k-points): 14 s on 4 vCPUs (AMD EPYC).", "Together these used 30 vCPU-minutes."]}}